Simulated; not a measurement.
{"formula": "Ag3AsS3", "space_group": "R3c", "property": "refractive index and optical absorption", "method": {"name": "r²SCAN by independent particles, moved to HSE06's gap, without excitons, local fields, phonons or spin–orbit coupling", "program": "dft", "known_error": "In our tests on 54 crystals with direct gaps over 1.2 eV, it missed the refractive index measured below the gap by 3% on average, while Abbe numbers were about a quarter too high, and absorption near the edge was often only half the measured."}, "notes": ["Local fields, which are strong in a molecule or a molecular ion, would lower the index most along its bonds, and can halve the birefringence.", "The onsets share the error of HSE06's gap. In our tests on 80 compounds of Cu or Ag, HSE06 missed the measured gap by 0.35 eV on average, and was usually too narrow.", "Coordinates of k are in the reciprocal axes of the conventional cell.", "The remaining notes are on the crystal's structure and ground state.", "r²SCAN puts Cu's and Ag's filled d levels too high, so such a compound's gap is typically 0.6 to 1.1 eV too narrow, and can close."], "caution": "The crystal's structure or ground state is in some doubt; see the notes after the results.", "values": {"refractive_index_at_long_wavelengths": 2.69, "electronic_permittivity": 7.25, "refractive_index_at_589_nm": 2.96, "refractive_index_at_589_nm_by_polarisation": {"across c": 3.04, "along c": 2.79}, "birefringence_at_long_wavelengths": 0.186, "birefringence_at_589_nm": 0.254, "abbe_number": null, "onset_of_direct_absorption_at_1_per_μm_eV": 2.57, "onset_above_band_gap_eV": 0.67, "onset_of_direct_absorption_at_10_per_μm_eV": 3.01, "direct_absorption_at_589_nm_per_μm": 0, "efficiency_of_an_ideal_solar_cell_0.5_μm_thick_by_direct_absorption_percent": 7.4}, "measured": ["The measured optical gap is 2.01 eV, with the transitions taken as indirect, at an unstated temperature, from a Tauc plot, taken here to be of the form with space group R3c (Rudysh et al., Physics and Chemistry of Solid State, 2023).", "The measured refractive index is 2.518, for light of 4,620 nm polarised along c (quoted by Durvasula and Murarka, GACIAC HB-84-01, 1984).", "The measured refractive index is 2.732, for light of 4,620 nm polarised in the basal plane (quoted by Durvasula and Murarka, GACIAC HB-84-01, 1984).", "A measured optical gap includes the effect of vibrations, which usually narrow it, by as much as 1 eV in the widest gaps. The exciton's binding lowers it too, and only some calculations include that. It can lie above a calculated one where the gap is indirect or forbidden, or where it is read from a Tauc plot, which depends on the kind of transition that is assumed.", "An index that is measured with visible or near-infrared light lies above its long-wavelength limit, and the more so the nearer the light is to the gap.", "Measured: electronic permittivity 6.3 (proustite, along c, 295 K).", "Measured: refractive index 2.98 (single crystal, at 633 nm, light polarisation listed as parallel, [001] acoustic wave).", "Measured: refractive index 3.08 (proustite, at 589 nm, in the basal plane).", "Measured: refractive index 2.792 (proustite, at 589 nm, along c).", "Measured: refractive index 2.7.", "Measured: refractive index 3.088 (proustite, at 589 nm, in the basal plane).", "Measured: refractive index 2.98 (proustite, at 671 nm, in the basal plane).", "Measured: refractive index 2.7391 (proustite, single crystal, at 632.8 nm, along c, 293 K).", "Measured: size of the birefringence 0.295 (proustite, at 589 nm).", "Measured: size of the birefringence 0.21 (at 10600 nm)."], "structure": {"cell": {"a": 10.733, "c": 9.138}, "sites": [["Ag", "18b", -0.0374, 0.3757, 0], ["As", "6a", 0, 0, 0.3829], ["S", "18b", 0.1159, 0.2155, 0.5026]], "relaxed_in": "r²SCAN", "starting_structure": "a calculated one from the Materials Project"}, "ground_state": {"method": "r²SCAN", "program": "dft", "energy_above_hull_meV_per_atom": 0, "magnetic_order": "none"}, "notes_on_the_results": {"notes": ["Every transition is moved up by 0.60 eV, which makes the least direct gap 2.47 eV, as in HSE06. The band gap in HSE06 is 1.90 eV, and without phonons nothing is absorbed between the two.", "The transition across r²SCAN's least direct gap, at a point near k = (0, 0, 0.55), is forbidden or nearly so: its Kane energy 2|p|²/m is under 0.01 eV. The first transition at that point whose mean Kane energy is 1 eV or more lies 0.78 eV higher.", "Some polarisation reaches 1 per μm at 2.56 eV, and at 2.93 eV all of them do, a spread of 0.37 eV. By axis, it is first reached at 2.56 eV across c and 2.93 eV along c.", "Up to 9 eV, the mean ε₂, smoothed, has peaks of 10 at 4.3 eV and 8.3 at 5.4 eV.", "The mean index rises by 0.3287 from 656 to 486 nm, for an Abbe number of 6.0, which doesn't count, since the crystal absorbs at or near those wavelengths.", "Sunlight (AM1.5G) offers 17.1 mA/cm² above the band gap of 1.90 eV, of which a film 500 nm thick on a mirror, with no reflection at its front, absorbs 5.1 by direct transitions. With only the radiative loss of a perfect absorber with that gap, a film's efficiency would be 7.4%. With so indirect a gap a real film also absorbs with a phonon's help, as silicon does, and could be far more efficient.", "The remaining notes are on the crystal's structure and ground state.", "The crystal's relaxation moved far from the starting structure."]}, "run_times": {"this_property": ["HSE06 single point with band energies (14 atoms, 54 k-points, bands at 5 k-points): 62 s on 16 vCPUs (AMD EPYC).", "r²SCAN single point with independent-particle optics, 2 runs (14 atoms, 4×4×4 k-mesh): 19 s (1 k-point for the optics, 24 empty bands) and 6.9 min (58 empty bands) on 4 vCPUs (AMD EPYC).", "Together these used 45 vCPU-minutes."]}}